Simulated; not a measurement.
{"formula": "BaSr3Ag", "space_group": "Pm-3m", "property": "relaxed structure and formation energy", "method": {"name": "r²SCAN", "program": "dft", "known_error": "On alloys and other crystals with few anions or none in our tests, it missed measured formation enthalpies by 0.05 eV per atom and volumes by 1.5% on average. Its competing phases and elements may have used any of our builds. Put on one zero, their energies agreed within 0.13 meV per atom in nine of ten, but about one magnetic run in fifty ended in another state."}, "notes": ["A learned potential took the relaxation's first steps, and DFT finished it. No distortion of lower symmetry was looked for, except any that an order of spins or orbitals brings, so the crystal may be unstable against one.", "The hull is built from a list of measured and predicted phases of these elements, in the same method. Most of those were relaxed by a learned potential and then loosely by DFT, which in a few left the potential's cell as it was.", "In our tests the cohesive energies of 22 transition metals missed by 0.4 eV per atom on average, and a compound carries its elements' errors in proportion.", "The states at the Fermi level are averaged over about 0.1 eV.", "The formation energy is relative to bcc Ba, fcc Sr (ferromagnetic in r²SCAN, unlike the real metal; the moments lower that metal by about 8 meV per Sr atom) and fcc Ag."], "caution": "Some of these results are doubtful; see the notes after them.", "structure": {"cell": {"a": 6.351}, "sites": [["Ba", "1a", 0, 0, 0], ["Sr", "3c", 0, 0.5, 0.5], ["Ag", "1b", 0.5, 0.5, 0.5]], "relaxed_in": "r²SCAN", "before_relaxation": {"source": "a calculated one from the Alexandria database", "space_group": "Pm-3m", "cell": {"a": 6.331}, "sites": [["Ba", "1a", 0, 0, 0], ["Sr", "3c", 0, 0.5, 0.5], ["Ag", "1b", 0.5, 0.5, 0.5]]}}, "values": {"formation_energy_eV_per_atom": -0.095, "energy_above_hull_meV_per_atom": 30, "cohesive_energy_eV_per_atom": 2.15, "band_gap_eV": 0.0, "states_at_fermi_level_per_eV_per_atom": 0.82, "unenhanced_sommerfeld_coefficient_mJ_per_K2_per_mol_of_atoms": 1.94, "density_g_per_cm3": 3.29, "volume_Å3_per_atom": 51.24, "magnetic_order": "ferromagnetic", "kind_of_order_is_decided_in_this_method": true, "net_moment_μB_per_formula_unit": 0.03, "dimensions_of_bonding": 3, "is_polar": false, "nearest_neighbours_Å": {"Sr–Ag": 3.18, "Ba–Sr": 4.49}, "neighbours": {"Ba": "12 Sr at 4.49 Å [cuboctahedron]", "Sr": "2 Ag at 3.18 Å (180° apart), 4 Ba at 4.49 Å and 8 Sr at 4.49 Å", "Ag": "6 Sr at 3.18 Å [octahedron]"}, "lowest_mixture_of_other_formulas": [{"formula": "Sr3Ag2", "space_group": "R-3", "share_of_atoms": 0.5, "formation_energy_eV_per_atom": -0.236, "structure_is_from": "the Materials Project"}, {"formula": "BaSr17", "space_group": "C2/m", "share_of_atoms": 0.288, "formation_energy_eV_per_atom": -0.006, "structure_is_by_analogy": true}, {"formula": "Ba13Sr2", "space_group": "P-1", "share_of_atoms": 0.212, "formation_energy_eV_per_atom": -0.022, "structure_is_from": "Alexandria"}], "energy_above_that_mixture_meV_per_atom": 30}, "notes_on_the_results": {"notes": ["Another structure of this formula, one from Alexandria in space group Cm, lies 17 meV per atom below the crystal. That structure has a formation energy of −0.112 eV per atom and 47.7 Å³ per atom, and is listed with 10 atoms in its primitive cell. On its own mesh of k-points, that structure's gap is zero in r²SCAN.", "DFT often gives a metal weak moments that the real one lacks, so this one's may not be real."]}, "run_times": {"relaxation_and_ground_state": ["The learned potential PET-MAD, first guess at the structure, which DFT may not use (5 atoms): 13 s on 4 vCPUs (AMD EPYC).", "r²SCAN single point, 6 runs: from 7 s (5 atoms, 128 k-points, light settings) to 28 s (10 atoms, 64 k-points, spin-polarised, light settings) on 4 vCPUs (Intel Xeon), summing to 1.7 min.", "r²SCAN relaxation, 2 runs (5 atoms, 4 steps): 17 s (500 k-points) and 42 s (128 k-points, spin-polarised) on 4 vCPUs (Intel Xeon).", "r²SCAN relaxation (5 atoms, 500 k-points, spin-polarised, 4 steps): 18 s on 16 vCPUs (Intel Xeon).", "r²SCAN single point with band energies (5 atoms, 500 k-points, bands at 44 k-points, spin-polarised): 51 s on 4 vCPUs (Intel Xeon).", "Together these used 20 vCPU-minutes."]}}